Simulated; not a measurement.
{"formula": "Ca2Pd4AgGa3", "space_group": "P-4m2", "property": "Bader charges", "method": {"name": "r²SCAN, with Bader's analysis of the density", "program": "our DFT code", "known_error": "In our tests on over 100 crystals, our DFT code's and VASP's mean charges of an element differed by 0.01 e in the median, and by about 0.3 e at most, in perchlorates, where our DFT code's match a calculation with all the electrons."}, "notes": ["Sites are numbered by element in the order of the structure's list, and are given only where an element's atoms differ by 0.05 e or more.", "A Bader charge is not an oxidation state: in a salt it's usually smaller, and in an alloy it also counts how the atoms share the space.", "Our own script averages the atoms' charges, and gives any maximum of the density on a bond between two like atoms of a non-metal or metalloid to those atoms.", "Electrons between the atoms, as in an electride, count as an atom's unless the density has a maximum there."], "structure": {"cell": {"a": 4.109, "c": 11.219}, "sites": [["Ca", "2g", 0, 0.5, 0.2554], ["Pd", "1a", 0, 0, 0], ["Pd", "1b", 0.5, 0.5, 0], ["Pd", "2g", 0, 0.5, 0.6533], ["Ag", "1c", 0.5, 0.5, 0.5], ["Ga", "1d", 0, 0, 0.5], ["Ga", "2g", 0, 0.5, 0.8713]], "relaxed_in": "r²SCAN", "starting_structure": "a calculated one from the Alexandria database"}, "values": {"mean_charges_e": {"Ca": 1.44, "Pd": -0.81, "Ag": -0.23, "Ga": 0.2}, "charges_of_unlike_sites_e": {"Pd1": -0.65, "Pd2": -0.65, "Pd3": -0.98}, "mean_basin_volumes_Å3": {"Ca": 13.9, "Pd": 22.6, "Ag": 19.9, "Ga": 17.1}}, "ground_state": {"method": "r²SCAN", "program": "our DFT code", "energy_above_hull_meV_per_atom": 59, "magnetic_order": "none"}, "run_times": {"this_property": ["Our DFT code, r²SCAN single point with Bader charges (10 atoms, 432 k-points): 40 s on 4 vCPUs (AMD EPYC)."]}}